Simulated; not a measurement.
{"formula": "Zr5Te6", "space_group": "P-3m1", "property": "phonon spectrum", "method": {"name": "harmonic phonons by finite displacements in r²SCAN+rVV10", "program": "The DFT code for the forces and phonopy 4.13 for the interpolation, with our own scripts for the force constants and sums", "known_error": "In our tests on crystals that r²SCAN makes metals without moments, the entropy at 298 K was typically 2% from the measured one and at worst 13% too low (13 crystals), the highest optical frequency at Γ, without any longitudinal shift, typically 4% and at worst 14% (14), and the zone's boundary wasn't tested."}, "notes": ["The force constants are from frozen waves at 4 distinct wavevectors, on a superlattice that is at least 14 Å across.", "The k-mesh stands for a supercell 43 Å across, and not the 48 or more that we aim at in a metal, to keep within our limits on one calculation's memory and time.", "The electrons are smeared by 0.15 eV, which weakens any anomaly that comes from the Fermi surface.", "The sums over the modes are given whether or not the crystal survives to each temperature, and leave out anharmonicity, thermal expansion and the electrons' part.", "The k-points can move a metal's low modes far: in our tests a denser mesh raised one by half in one metal, and made a large imaginary one real in another.", "An instability that the Fermi surface causes between the calculated wavevectors could be missed, as could a weak one to a uniform strain.", "The Debye temperature is that of a Debye spectrum with the same mean frequency, and can lie far from the usual one, which rests on the sound waves.", "The dispersion's lines are in the reciprocal axes of the conventional cell, and run from Γ up to the wave that doubles the primitive cell. A point with * is interpolated, which is least sure for the lowest branches, and can make a real mode imaginary. Only the lowest and the highest modes are listed, and … stands for the rest.", "The values leave out spin–orbit coupling."], "caution": "Some of these results are doubtful; see the notes after them.", "values": {"has_imaginary_modes": null, "highest_frequency_cm-1": 221, "optical_frequencies_at_gamma_cm-1": [40, 40, 41, 41, 47, 64, 64, 64, 72, 74, 74, 76, 76, 79, 79, 84, 90, 91, 91, 91, 91, 91, 93, 100, 100, 102, 108, 109, 109, 111, 111, 113, 114, 114, 114, 115, 116, 118, 118, 121, 121, 121, 121, 126, 126, 130, 131, 131, 134, 144, 144, 145, 150, 150, 151, 151, 152, 155, 165, 165, 165, 166, 166, 166, 172, 172, 173, 178, 178, 180, 180, 183, 183, 183, 184, 186, 186, 188, 188, 188, 188, 189, 190, 190, 194, 196, 196, 197, 197, 198, 210, 213, 213, 215, 215, 221], "frequencies_at_zone_boundary_cm-1": {"L": [19, 21, 25, 52, 53, 55, 55, 58, 61, 66, 66, 72, 73, 75, 77, 79, 81, 81, 83, 83, 83, 86, 86, 92, 94, 94, 94, 95, 96, 97, 98, 100, 103, 105, 106, 107, 111, 111, 111, 118, 120, 121, 122, 124, 124, 126, 129, 131, 132, 133, 134, 136, 141, 142, 148, 150, 150, 150, 156, 159, 161, 163, 164, 164, 165, 168, 168, 172, 174, 174, 177, 178, 178, 179, 180, 183, 184, 184, 185, 187, 187, 188, 189, 189, 191, 193, 196, 197, 197, 198, 201, 204, 204, 206, 207, 209, 214, 216, 219], "A": [26, 26, 30, 37, 37, 61, 61, 65, 65, 70, 71, 73, 73, 75, 75, 76, 76, 78, 82, 82, 84, 89, 90, 90, 90, 91, 91, 93, 94, 94, 94, 97, 97, 98, 111, 111, 114, 114, 116, 116, 117, 120, 121, 121, 121, 128, 131, 133, 133, 138, 138, 140, 140, 145, 147, 147, 151, 151, 157, 157, 164, 164, 164, 167, 167, 167, 170, 173, 173, 173, 178, 179, 179, 180, 180, 181, 184, 184, 184, 184, 186, 186, 189, 189, 190, 195, 197, 197, 197, 202, 202, 202, 204, 207, 207, 210, 214, 214, 221], "M": [27, 28, 37, 42, 45, 46, 51, 55, 60, 65, 66, 66, 70, 73, 77, 80, 81, 82, 84, 88, 89, 89, 93, 94, 96, 96, 96, 99, 99, 102, 104, 105, 105, 106, 108, 111, 111, 114, 116, 116, 117, 118, 119, 120, 123, 124, 127, 131, 134, 135, 137, 137, 137, 144, 145, 146, 149, 150, 150, 152, 158, 159, 161, 163, 168, 168, 169, 171, 173, 175, 179, 179, 181, 182, 182, 183, 184, 184, 184, 187, 187, 188, 188, 189, 190, 191, 192, 194, 195, 195, 197, 198, 198, 211, 212, 213, 216, 217, 218]}, "dispersion_cm-1": {"(ζ, 0, 0)": {"ζ = 0": [0, 0, 0, 40, 40, 41, 41, 47, 64, 64, 64, 72, 74, 74, 76, 76, 79, 79, 84, 90, 91, 91, 91, 91, 91, "…", 198, 210, 213, 213, 215, 215, 221], "ζ = 1/4*": [19, 24, 31, 33, 35, 45, 51, 52, 57, 66, 67, 69, 70, 77, 77, "…", 212, 213, 216, 216, 220], "ζ = 1/2": [27, 28, 37, 42, 45, 46, 51, 55, 60, 65, 66, 66, 70, 73, 77, "…", 212, 213, 216, 217, 218]}, "(ζ, ζ, 0)": {"ζ = 0": [0, 0, 0, 40, 40, 41, 41, 47, 64, 64, 64, 72, 74, 74, 76, 76, 79, 79, 84, 90, 91, 91, 91, 91, 91, "…", 198, 210, 213, 213, 215, 215, 221], "ζ = 1/3*": [23, 38, 38, 38, 46, 46, 54, 55, 55, 70, 70, 70, 70, 74, 74, 76, 76, 84, 86, 89, 89, 91, 91, "…", 198, 198, 212, 212, 213, 217, 217, 218], "ζ = 1/2": [27, 28, 37, 42, 45, 46, 51, 55, 60, 65, 66, 66, 70, 73, 77, "…", 212, 213, 216, 217, 218]}, "(0, 0, ζ)": {"ζ = 0": [0, 0, 0, 40, 40, 41, 41, 47, 64, 64, 64, 72, 74, 74, 76, 76, 79, 79, 84, 90, 91, 91, 91, 91, 91, "…", 198, 210, 213, 213, 215, 215, 221], "ζ = 1/4*": [21, 21, 38, 39, 39, 45, 48, 48, 67, 67, 68, 68, 73, 75, 76, 76, 78, 79, 79, 84, 84, 86, 90, 90, "…", 204, 208, 212, 212, 213, 213, 221], "ζ = 1/2": [26, 26, 30, 37, 37, 61, 61, 65, 65, 70, 71, 73, 73, 75, 75, 76, 76, 78, 82, 82, 84, 89, 90, 90, "…", 204, 207, 207, 210, 214, 214, 221]}}, "density_of_states": {"bin_width_cm-1": 20, "percent_of_modes": [1, 3, 4, 9, 12, 13, 10, 8, 13, 18, 7, 0]}, "mean_frequency_cm-1": 134, "mean_frequency_by_element_cm-1": {"Zr": 146, "Te": 124}, "debye_temperature_of_the_mean_frequency_K": 257, "widest_gap_cm-1": 0, "zero_point_energy_meV_per_atom": 24.9, "vibrational_free_energy_meV_per_atom": {"50 K": 24, "100 K": 19, "200 K": -5, "298 K": -40, "600 K": -191, "1000 K": -451}, "vibrational_entropy_J_per_K_mol_atoms": {"50 K": 5.2, "100 K": 14.9, "200 K": 29.4, "298 K": 38.8, "600 K": 55.9, "1000 K": 68.6}, "isochoric_heat_capacity_J_per_K_mol_atoms": {"50 K": 9.5, "100 K": 18.2, "200 K": 22.9, "298 K": 24.0, "600 K": 24.7, "1000 K": 24.9}, "isochoric_specific_heat_at_298_K_J_per_g_K": 0.216, "mean_on_site_force_constant_N_per_m": {"Zr": 130, "Te": 131}, "rms_displacement_along_one_axis_at_298_K_Å": null, "rms_displacement_along_one_axis_at_0_K_Å": null, "rms_displacement_by_axis_at_298_K_Å": null}, "structure": {"cell": {"a": 11.764, "c": 7.111}, "sites": [["Zr", "1a", 0, 0, 0], ["Zr", "2d", "1/3", "2/3", 0.4888], ["Zr", "6g", 0.2976, 0, 0], ["Zr", "6h", 0.3634, 0, 0.5], ["Te", "6i", 0.1068, 0.8932, 0.2898], ["Te", "6i", 0.2244, 0.7756, 0.7546], ["Te", "6i", 0.441, 0.559, 0.2083]], "relaxed_in": "r²SCAN+rVV10", "starting_structure": "a calculated one from the Materials Project"}, "ground_state": {"method": "r²SCAN+rVV10", "program": "dft", "energy_above_hull_meV_per_atom": 21, "magnetic_order": "none"}, "notes_on_the_results": {"notes": ["The mode of 19 cm⁻¹ at L is within the calculation's noise of zero, and so might be imaginary.", "The zone's boundary is listed only where a wave doubles the cell. The softest mode there has 51% of its kinetic energy on Zr and 49% on Te. Zr moves furthest.", "The spectrum has no gap wider than 6 cm⁻¹.", "A mode at Γ or on the zone's boundary is too soft, beside the calculation's noise, to be sure of its frequency or that it's real, so the displacements are unsettled and may be far off, and the sums at 50 to 200 K are less sure than the rest."]}, "run_times": {"this_property": ["r²SCAN+rVV10 single point, 94 runs: from 28 s (33 atoms, 72 k-points) to 5.8 min (66 atoms, 36 k-points) on 16 vCPUs (AMD EPYC), summing to 4.8 h.", "phonopy, phonon spectrum and thermal properties from given force constants (33 atoms): 3 s on 4 vCPUs (AMD EPYC).", "phonopy, phonon density of states from given force constants (33 atoms): 3 s on 4 vCPUs (AMD EPYC).", "phonopy, phonon dispersion from given force constants (33 atoms): 1 s on 4 vCPUs (AMD EPYC).", "Together these used 78 vCPU-hours."]}}